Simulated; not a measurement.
{"formula": "YTaIr2Sb2", "space_group": "Pmn2_1", "property": "refractive index and optical absorption", "method": {"name": "r²SCAN by independent particles, moved to HSE06's gap, without excitons, local fields, phonons or spin–orbit coupling", "program": "dft", "known_error": "In our tests on 54 crystals with direct gaps over 1.2 eV, it missed the refractive index measured below the gap by 3% on average, while Abbe numbers were about a quarter too high, and absorption near the edge was often only half the measured."}, "notes": ["If p, d or f levels of Ir and Sb form a band edge, spin–orbit coupling mixes them, which can brighten a weak or forbidden transition, though not one that parity forbids, and can shrink the spread between polarisations.", "The onsets share the error of HSE06's gap. In our tests on nine compounds of Pd, Pt or Ir without moments, none an oxide, fluoride or chloride, HSE06 missed the measured gap by 0.3 eV on average, either way.", "Coordinates of k are in the reciprocal axes of the conventional cell.", "The remaining notes are on the crystal's structure and ground state.", "With spin–orbit coupling a gap in r²SCAN is usually too narrow, so it needn't be nearer the real one than the gap without."], "caution": "Some of these results are doubtful; see the notes after them.", "structure": {"cell": {"a": 4.49, "b": 9.041, "c": 6.354}, "sites": [["Y", "2a", 0, 0.1239, 0], ["Ta", "2a", 0, 0.6187, 0.0126], ["Ir", "2a", 0, 0.3914, 0.2748], ["Ir", "2a", 0, 0.8486, 0.2312], ["Sb", "2a", 0, 0.1287, 0.4956], ["Sb", "2a", 0, 0.627, 0.5206]], "relaxed_in": "r²SCAN", "starting_structure": "a calculated one from the Open Quantum Materials Database"}, "values": {"refractive_index_at_long_wavelengths": 3.81, "electronic_permittivity": 14.5, "refractive_index_at_589_nm": 4.89, "refractive_index_at_589_nm_by_polarisation": {"along a": 4.8, "along b": 4.99, "along c": 4.88}, "birefringence_at_long_wavelengths": 0.059, "birefringence_at_589_nm": 0.196, "abbe_number": null, "onset_of_direct_absorption_at_1_per_μm_eV": 1.94, "onset_above_band_gap_eV": 0.48, "onset_of_direct_absorption_at_10_per_μm_eV": 2.16, "direct_absorption_at_589_nm_per_μm": 7.3, "efficiency_of_an_ideal_solar_cell_0.5_μm_thick_by_direct_absorption_percent": 18.4}, "ground_state": {"method": "r²SCAN", "program": "dft", "energy_above_hull_meV_per_atom": 16, "magnetic_order": "none"}, "notes_on_the_results": {"notes": ["Every transition is moved up by 0.37 eV, which makes the least direct gap 1.74 eV, as in HSE06. The band gap in HSE06 is 1.45 eV, and without phonons nothing is absorbed between the two.", "The transition across r²SCAN's least direct gap, at a point near k = (0, 0.06, 0), is weak: its Kane energy 2|p|²/m is 0.20 eV, as a mean over polarisations (0.59 along a, 0.00 along b and 0.00 along c). The first transition at that point whose mean Kane energy is 1 eV or more lies 0.29 eV higher.", "Some polarisation reaches 1 per μm at 1.85 eV, and at 1.98 eV all of them do, a spread of 0.13 eV. By axis, it is first reached at 1.85 eV along a, 1.98 eV along b and 1.92 eV along c.", "Up to 9 eV, the mean ε₂, smoothed by 0.1 eV, has a peak of 22 at 3.3 eV.", "Light of 589 nm lies above the direct gap, so the index there is the real part of a complex one, which we haven't tested and which can change fast with the wavelength. The mean index rises by 0.7011 from 656 to 486 nm, for an Abbe number of 5.6, which doesn't count, since the crystal absorbs at or near those wavelengths.", "Sunlight (AM1.5G) offers 30.7 mA/cm² above the band gap of 1.45 eV, of which a film 500 nm thick on a mirror, with no reflection at its front, absorbs 17.5 by direct transitions. With only the radiative loss of a perfect absorber with that gap, a film's efficiency would be 18.4%.", "Spin–orbit coupling, which is left out, narrows the least direct gap by 0.16 eV, and may move the onsets by as much. The absorption at 589 nm could then be much stronger.", "The remaining notes are on the crystal's structure and ground state.", "Without spin–orbit coupling, a narrow gap in r²SCAN of a compound of Sb, Te, Hg or Tl can be too wide as well as too narrow."]}, "run_times": {"this_property": ["HSE06 single point with band energies (12 atoms, 72 k-points, bands at 8 k-points): 37 s on 16 vCPUs (AMD EPYC).", "r²SCAN single point with independent-particle optics (12 atoms, 105 k-points, 178 bands, k·p interpolation between the k-points): 2.1 min on 4 vCPUs (Intel Xeon).", "r²SCAN single point with independent-particle optics (12 atoms, 105 k-points, 1 k-point for the optics, 58 empty bands): 35 s on 4 vCPUs (AMD EPYC).", "Together these used 21 vCPU-minutes."]}}